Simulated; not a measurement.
{"material": "amorphous C₆₀B₁₈N₁₇H₅ at 2.467 g/cm³", "nominal_atomic_percent": {"B": 18.0, "C": 60.0, "H": 5.0, "N": 17.0}, "how_its_cells_were_made": "Learned potentials (NEPs) cooled 6 melts of about 105 atoms (starting temperature 4000 K) at 35 K/ps, at the stated density. Of several coolings of each, the amorphous one of lowest energy was annealed by the learned potential PET-MAD. The amorphous ones were 3 from NEP89. VASP, in r²SCAN+rVV10 without spin, then relaxed each glass's atoms at 0 K. Springs hindered gas molecules from forming while it was hot. The density is an input. So fast a quench leaves far more dangling bonds than a real film has, and the composition may really crystallise or unmix.", "cell": "Number 1 of 3. One cell's values scatter about the glass's.", "atoms_in_the_cell": {"B": 19, "C": 63, "H": 5, "N": 18}, "structure": {"method": "A learned potential's quench, last relaxed in r²SCAN+rVV10 by our DFT code.", "cubic_cell_side_angstrom": 9.362, "positions_angstrom": {"B": [[1.15, 0.17, 3.99], [3.11, 6.97, 7.74], [8.71, 0.14, 7.71], [0.55, 8.94, 5.81], [8.41, 1.51, 0.25], [1.67, 5.63, 0.04], [8.35, 2.12, 2.44], [7.52, 7.06, 6.27], [9.16, 9.16, 1.01], [3.93, 6.27, 4.06], [8.3, 4.67, 3.29], [8.41, 1.24, 5.5], [0.27, 3.86, 1.38], [0.58, 7.05, 7.24], [9.17, 7.12, 4.54], [7.23, 2.25, 7.54], [2.24, 7.38, 5.43], [7.3, 3.27, 5.04], [2.76, 0.8, 1.98]], "C": [[5.57, 2.5, 9.29], [2.67, 5.63, 2.98], [5.47, 0.19, 4.07], [5.91, 4.85, 4.58], [8.99, 3.92, 9.14], [7.9, 2.87, 8.96], [1.46, 4.38, 4.79], [0.57, 4.23, 5.93], [5.34, 6.11, 7.11], [7.46, 5.72, 0.6], [0.02, 5.96, 3.38], [5.5, 8.5, 8.0], [5.02, 8.63, 1.29], [6.49, 0.34, 2.94], [4.44, 8.21, 5.85], [2.5, 3.35, 4.54], [1.98, 3.44, 9.27], [4.27, 2.65, 0.67], [8.63, 5.35, 9.21], [6.85, 3.54, 6.51], [2.5, 9.12, 0.89], [8.84, 5.09, 6.22], [4.42, 1.18, 4.14], [8.27, 7.9, 1.82], [2.95, 4.26, 2.19], [4.12, 2.15, 3.16], [2.24, 2.47, 6.77], [1.74, 4.26, 1.14], [6.94, 8.0, 5.24], [4.3, 1.54, 1.86], [1.36, 5.36, 3.78], [5.4, 0.44, 1.83], [1.28, 7.4, 1.8], [3.63, 8.34, 0.9], [0.31, 6.25, 8.75], [3.17, 3.22, 3.32], [7.54, 4.84, 6.83], [0.98, 3.2, 7.0], [0.9, 3.6, 8.41], [3.47, 6.87, 0.89], [4.64, 7.46, 7.28], [3.75, 0.19, 6.21], [5.1, 0.43, 8.09], [4.68, 5.01, 6.65], [3.58, 1.2, 5.25], [5.58, 4.16, 5.86], [2.75, 2.33, 5.5], [4.84, 6.36, 1.14], [6.65, 3.4, 0.15], [3.07, 1.93, 7.8], [0.05, 6.98, 2.31], [3.1, 2.63, 9.03], [3.84, 0.79, 7.47], [7.18, 7.03, 1.14], [6.44, 4.67, 0.61], [7.51, 8.5, 2.99], [5.67, 8.59, 5.06], [5.12, 4.99, 1.05], [4.16, 4.04, 1.29], [5.78, 7.36, 1.22], [6.78, 6.03, 7.0], [2.44, 6.65, 1.97], [7.34, 1.85, 4.59]], "H": [[6.49, 8.21, 8.32], [0.15, 7.21, 9.25], [0.22, 2.36, 6.95], [6.39, 1.62, 5.09], [3.6, 4.93, 6.57]], "N": [[5.19, 5.72, 3.97], [7.15, 4.39, 4.12], [8.49, 0.2, 9.07], [8.91, 6.5, 5.95], [1.09, 8.05, 4.73], [2.03, 6.95, 6.78], [9.05, 1.3, 1.51], [1.24, 8.52, 0.99], [1.97, 0.67, 3.06], [8.77, 3.55, 2.49], [8.1, 1.2, 6.9], [0.2, 8.53, 7.09], [0.29, 0.74, 5.04], [7.84, 8.0, 4.17], [2.87, 6.35, 9.02], [5.91, 1.55, 8.42], [3.57, 7.41, 4.9], [7.27, 1.57, 3.2]]}}, "density": {"method": "It's an input.", "g_per_cm3": 2.47}, "pressure": {"method": "The static pressure at that density, in r²SCAN+rVV10 by our DFT code.", "known_error": "It was within 1.5 GPa of VASP's in 19 films. It depends on the quench, and isn't a prediction of a deposited film's stress.", "gpa": 0.1}, "thermal_conductivity": {"method": "Calculated by the harmonic theory of Allen and Feldman, in r²SCAN+rVV10 without spin, by our plane-wave PAW DFT code. That relaxed the cell's atoms again at its volume, to 0.003 eV/Å, and found its force constants by perturbation theory, at 500 eV and the k-point (¼, ¼, ¼). They were interpolated to 4×4×4 wavevectors. The long-ranged forces of the Born charges are left out in this cell, where the filled and empty levels at that k-point, which may be a defect's, lie within 0.5 eV, and the levels there are smeared by 0.05 eV. A mode's diffusivity sums its couplings to the others by the heat flux, and we gave that sum's delta function a Gaussian's standard deviation of 2.5 meV, which is four spacings of the lower half of the modes. The modes have Bose–Einstein statistics, and the structure is frozen at every temperature. Anharmonicity, the long free paths of sound waves, any electrons' heat and a film's interfaces are left out.", "known_error": "It failed its check, and can read far too low. For 17 films of silicon nitride, silicon and carbon at room temperature, it gave a median 0.7 of the measured value, and 0.4 to 1.0 for eight in ten. It told them apart no better than one constant does. Hydrogenated silicon came out at a third of the measured value, and a bulk diamond-like carbon at under a tenth. Three carbon films read 0.8 to 1.5 at room temperature, and 0.4 to 0.9 at 100 K.", "cautions": ["Some of these results are doubtful; see the notes after them."], "at_300_k_w_per_m_k": 1.68, "along_x_y_and_z_at_300_k_w_per_m_k": [1.94, 1.72, 1.37], "by_temperature_w_per_m_k": {"100 K": 0.422, "150 K": 0.766, "200 K": 1.11, "250 K": 1.42, "300 K": 1.68, "400 K": 2.07, "500 K": 2.33, "600 K": 2.51}, "notes_on_the_results": {"cautions": ["In this cell, halving or doubling the Gaussian changes the value at 100 K by 25%."]}}, "notes_on_the_results": {"remarks": ["3 of the 6 melts ended with crystallites or stacked layers, and are left out."]}, "run_times": ["r²SCAN+rVV10 relaxation, perturbation theory and Allen–Feldman sums in our DFT code (105 atoms): 381 s on 16 vCPUs (AMD EPYC)."]}